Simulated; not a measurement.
{"material": "amorphous SiO₂/largely crystalline HfO₂ with an oxide layer of 50% Ca and 50% Y", "family": "dipole layers between amorphous silica and largely crystalline hafnia", "design": {"dopant": "Ca", "codopant": "Y", "share": 50}, "added_cations_1e14_per_cm2": {"Ca": 3.63, "Y": 3.63}, "method": "Learned potentials made this structure. NEP89 quenched the two films, and PET-MAD relaxed them, and then, with every mass set to 25 u, melted the middle of the stack at 5000 K, held it at 3200 K for 4.5 ps, cooled it to 1400 K in 9 ps and then to 100 K, and relaxed it. r²SCAN at 500 eV (PAW, Γ point, dipole correction) then relaxed it for up to 12 steps, towards 0.12 eV/Å. Atoms tagged 0 stayed where the potentials put them, and those tagged 2 moved as one body. The undoped stacks' and crystalline oxides' values were calculated beforehand in the DFT code, with the same PAW files. A threshold shift is the vacuum step of a blank, which is the same stack with a layer of HfO₂, less this stack's.", "check_against_measurements": "This method missed its check: for six elements, differences between mean shifts were 0.32 V off, where 0.25 was allowed and predicting no change gives 0.44. That supports a large change's direction, and not its size. The other quantities are unchecked. No measured shift was compared for Ca. Measured with Y alone, in other stacks: −0.14 V for 0.1 nm of its oxide, and −0.22 V for 0.7 nm (Zheng et al., IEEE Transactions on Electron Devices, 2022).", "limits": "There is no silicon channel, gate metal or fixed charge, and the layer was put at the interface by hand. The potentials have no explicit long-range electrostatics. PET-MAD's energies favour large dipoles more than r²SCAN's do, so it probably exaggerates differences between layers. The slab's free faces can set its gap. The melt's height is fixed by an assumed volume for each oxide, which the added thickness mostly repeats.", "note": "This is one small glass. Its step scatters from glass to glass by 0.6 to 1.2 V, depending on the layer, so only the mean of many is a prediction. A state's shares are as the DFT code divides it among the atoms, and another division would give other shares.", "zero_of_the_shifts": "The blank only adds HfO₂ to HfO₂, which should shift nothing, yet its vacuum step lies 0.26 ± 0.05 V from that of the stack with no layer, for an unknown cause. So the zero of these shifts is unsure by about that much, and those from the blank were mostly more negative than the measured ones.", "threshold_shift_of_all_cells_V": {"mean": -0.735, "standard_error": 0.08, "cells": 128, "mean_from_the_stack_with_no_layer": -0.47}, "r2SCAN": {"vacuum_step_hafnia_less_silica_eV": -1.873, "slab_gap_eV": 3.986, "highest_filled_state_shares": {"O": 0.96, "Si": 0.02, "Hf": 0.01, "Y": 0.0, "Ca": 0.0}, "lowest_empty_state_shares": {"O": 0.39, "Si": 0.0, "Hf": 0.61, "Y": 0.0, "Ca": 0.0}, "threshold_shift_V": 0.303, "largest_force_left_eV_per_angstrom": 0.098, "dopants": {"Ca": {"effective_coordination_number": 5.35, "oxygen_bond_angstrom": 2.428, "share_of_its_oxygens_on_Si": 0.38, "share_of_its_oxygens_on_Hf": 0.67}, "Y": {"effective_coordination_number": 4.8, "oxygen_bond_angstrom": 2.226, "share_of_its_oxygens_on_Si": 0.67, "share_of_its_oxygens_on_Hf": 0.33}}, "Si_O_Si_bridges": 41, "oxygens_on_one_Si": 14, "O_O_bonds": 0}, "structure_from_the_learned_potentials": {"cell_angstrom": [10.5, 10.5, 29.0], "elements": "O Si Si O O Si Si O O Si O O O O O O Si Si O O O O O Si O O O O O Si O O Si Si Si O O O O O Si O Si O O Si O Si O O O O O O Si Si Si O Si O Si O O O O O Si Si Si O O O O O O O Hf O O Hf Hf O Hf O Hf O O Hf O O O Hf O O Hf O Hf O O Hf O O O O Hf O O O Hf Hf O O O Hf O Hf O Hf O O O Hf O Hf O Hf O O O Hf O O Hf O O Hf O Hf O O O Hf O O Y Y Ca Ca Y O Y O O O O O Ca O O Ca O O", "tags": "011101101001001000001100111100000101100011010011010001100011010011011000122121121211212112122221111211222212211222212111211221121211122122112122111111111111111111", "positions_angstrom": [[3.617, 1.126, 7.397], [10.145, 5.715, 9.924], [0.111, 3.02, 10.423], [7.86, 0.818, 10.186], [2.63, 7.328, 5.571], [5.77, 4.679, 11.186], [2.818, 10.318, 10.609], [6.095, 4.151, 5.808], [10.226, 4.144, 9.377], [1.507, 3.139, 6.193], [9.418, 0.23, 6.024], [1.08, 6.16, 10.479], [2.141, 4.634, 5.954], [0.182, 6.115, 6.016], [6.13, 3.306, 10.278], [10.441, 2.784, 5.861], [6.279, 2.517, 5.998], [1.749, 6.162, 6.347], [7.219, 9.412, 6.876], [8.988, 1.961, 7.947], [2.472, 8.828, 9.935], [1.859, 0.01, 11.885], [2.459, 2.173, 5.297], [8.832, 9.543, 6.977], [6.535, 4.83, 12.606], [4.721, 7.847, 11.284], [8.622, 4.271, 13.862], [6.979, 5.674, 15.324], [9.32, 8.074, 6.581], [2.61, 7.685, 8.666], [4.846, 8.746, 6.338], [6.202, 2.205, 7.597], [6.778, 5.261, 6.798], [9.555, 4.603, 12.549], [9.443, 6.507, 6.952], [10.373, 1.448, 10.02], [6.768, 9.39, 11.634], [1.699, 2.822, 7.788], [9.465, 6.393, 8.584], [7.808, 2.2, 5.546], [2.994, 4.226, 15.493], [6.118, 6.006, 10.329], [3.26, 8.761, 6.114], [6.349, 3.139, 14.5], [5.09, 1.649, 5.281], [9.194, 1.832, 6.323], [2.837, 1.23, 9.696], [5.197, 9.198, 12.034], [9.324, 9.931, 8.476], [9.578, 3.117, 11.757], [3.969, 6.852, 8.98], [2.619, 8.9, 7.592], [6.53, 4.688, 8.298], [3.003, 3.883, 13.922], [7.582, 0.29, 11.715], [3.077, 2.262, 8.424], [6.088, 8.315, 7.244], [6.265, 6.781, 6.753], [7.014, 4.599, 14.163], [0.432, 4.925, 13.288], [3.602, 1.123, 5.766], [8.982, 0.142, 12.544], [8.343, 5.433, 6.454], [1.749, 6.509, 7.954], [9.38, 2.695, 19.907], [1.508, 3.099, 11.198], [5.746, 3.326, 8.675], [9.091, 0.885, 9.158], [5.25, 7.275, 9.876], [5.972, 8.356, 8.876], [3.092, 10.142, 5.264], [4.138, 3.494, 8.524], [4.784, 1.084, 15.184], [0.179, 7.94, 21.713], [0.228, 9.691, 23.668], [9.054, 4.274, 17.867], [1.594, 9.689, 22.193], [3.199, 9.507, 16.557], [3.574, 7.559, 18.697], [6.842, 2.682, 22.211], [10.271, 4.513, 19.599], [5.431, 0.937, 21.723], [7.66, 9.784, 17.875], [1.374, 2.689, 20.047], [9.434, 4.433, 23.303], [1.091, 7.854, 17.977], [8.286, 9.687, 23.733], [5.159, 1.058, 19.565], [4.337, 10.389, 11.289], [7.954, 4.432, 21.924], [6.357, 3.927, 17.973], [6.842, 6.183, 22.211], [3.029, 9.687, 23.727], [8.288, 6.187, 23.733], [1.593, 2.688, 22.19], [8.896, 8.347, 18.371], [5.326, 8.105, 19.527], [7.422, 10.014, 15.886], [4.035, 2.682, 20.016], [6.846, 9.684, 22.206], [0.976, 9.633, 20.001], [4.011, 9.878, 19.582], [5.472, 2.683, 23.683], [5.427, 4.432, 21.725], [1.592, 6.189, 22.192], [2.708, 7.94, 21.909], [1.11, 4.448, 18.101], [7.957, 7.934, 21.919], [9.432, 7.935, 23.303], [5.31, 4.312, 19.639], [3.623, 4.777, 18.67], [5.428, 7.928, 21.724], [8.287, 2.682, 23.736], [9.434, 0.936, 23.302], [5.473, 6.181, 23.684], [2.465, 9.38, 18.353], [0.177, 4.438, 21.711], [5.663, 2.493, 16.377], [6.118, 8.35, 17.682], [9.154, 6.133, 19.805], [0.23, 2.688, 23.668], [2.625, 2.922, 18.432], [6.634, 2.644, 20.106], [4.175, 4.436, 23.305], [5.472, 9.685, 23.674], [2.26, 6.141, 17.977], [1.274, 6.187, 20.012], [2.711, 0.937, 21.907], [9.093, 0.7, 18.394], [4.176, 7.936, 23.305], [2.054, 3.083, 16.271], [6.133, 6.22, 19.85], [0.16, 1.047, 19.597], [2.707, 4.441, 21.909], [0.228, 6.187, 23.669], [10.322, 7.727, 19.616], [0.182, 0.942, 21.711], [4.177, 0.935, 23.303], [1.595, 0.897, 18.124], [4.107, 1.726, 17.726], [7.959, 0.935, 21.916], [7.995, 2.61, 18.391], [3.03, 2.688, 23.72], [3.03, 6.19, 23.724], [8.11, 1.188, 14.529], [0.332, 1.249, 12.555], [7.493, 6.023, 17.507], [2.481, 0.971, 15.807], [5.229, 9.434, 15.616], [6.46, 1.063, 18.002], [2.233, 5.0, 12.032], [2.444, 5.685, 16.021], [10.336, 1.644, 14.619], [9.177, 5.612, 11.299], [4.447, 4.012, 16.14], [7.891, 2.382, 16.358], [10.233, 3.673, 15.734], [4.946, 9.077, 13.596], [4.24, 4.418, 11.547], [4.779, 2.34, 12.98], [6.624, 9.722, 19.97], [6.747, 1.281, 12.668]]}, "structure_after_r2SCAN": {"cell_angstrom": [10.5, 10.5, 29.0], "elements": "O Si Si O O Si Si O O Si O O O O O O Si Si O O O O O Si O O O O O Si O O Si Si Si O O O O O Si O Si O O Si O Si O O O O O O Si Si Si O Si O Si O O O O O Si Si Si O O O O O O O Hf O O Hf Hf O Hf O Hf O O Hf O O O Hf O O Hf O Hf O O Hf O O O O Hf O O O Hf Hf O O O Hf O Hf O Hf O O O Hf O Hf O Hf O O O Hf O O Hf O O Hf O Hf O O O Hf O O Y Y Ca Ca Y O Y O O O O O Ca O O Ca O O", "tags": "011101101001001000001100111100000101100011010011010001100011010011011000122121121211212112122221111211222212211222212111211221121211122122112122111111111111111111", "positions_angstrom": [[3.617, 1.126, 7.397], [10.105, 5.694, 9.904], [0.127, 3.0, 10.371], [7.836, 0.834, 10.15], [2.63, 7.328, 5.571], [5.748, 4.727, 11.134], [2.806, 10.323, 10.585], [6.095, 4.151, 5.808], [10.241, 4.136, 9.337], [1.507, 3.139, 6.193], [9.418, 0.23, 6.024], [1.009, 6.187, 10.482], [2.141, 4.634, 5.954], [0.182, 6.115, 6.016], [6.111, 3.317, 10.284], [10.441, 2.784, 5.861], [6.279, 2.517, 5.998], [1.749, 6.162, 6.347], [7.219, 9.412, 6.876], [8.988, 1.961, 7.947], [2.44, 8.827, 9.936], [1.9, 0.055, 11.898], [2.459, 2.173, 5.297], [8.832, 9.543, 6.977], [6.538, 5.027, 12.506], [4.708, 7.826, 11.264], [8.486, 4.115, 13.737], [6.984, 5.718, 15.192], [9.32, 8.074, 6.581], [2.61, 7.685, 8.666], [4.846, 8.746, 6.338], [6.202, 2.205, 7.597], [6.778, 5.261, 6.798], [9.463, 4.542, 12.471], [9.443, 6.507, 6.952], [10.392, 1.418, 9.991], [6.746, 9.386, 11.598], [1.699, 2.822, 7.788], [9.465, 6.393, 8.584], [7.808, 2.2, 5.546], [2.816, 4.42, 15.314], [6.131, 6.018, 10.248], [3.26, 8.761, 6.114], [6.085, 3.264, 14.286], [5.09, 1.649, 5.281], [9.194, 1.832, 6.323], [2.821, 1.24, 9.692], [5.174, 9.196, 11.975], [9.324, 9.931, 8.476], [9.556, 3.072, 11.674], [3.969, 6.852, 8.98], [2.619, 8.9, 7.592], [6.53, 4.688, 8.298], [2.864, 3.952, 13.784], [7.526, 0.305, 11.669], [3.077, 2.262, 8.424], [6.088, 8.315, 7.244], [6.265, 6.781, 6.753], [6.918, 4.649, 14.038], [0.306, 4.909, 13.247], [3.602, 1.123, 5.766], [8.909, 0.171, 12.517], [8.343, 5.433, 6.454], [1.749, 6.509, 7.954], [9.019, 2.907, 19.711], [1.506, 3.113, 11.164], [5.746, 3.326, 8.675], [9.086, 0.882, 9.145], [5.253, 7.279, 9.854], [5.972, 8.356, 8.876], [3.092, 10.142, 5.264], [4.138, 3.494, 8.524], [4.428, 1.299, 14.966], [-0.251, 8.167, 21.479], [-0.202, 9.918, 23.434], [8.768, 4.426, 17.641], [1.164, 9.917, 21.959], [2.814, 9.751, 16.33], [3.208, 7.791, 18.458], [6.412, 2.91, 21.978], [9.94, 4.712, 19.35], [5.001, 1.165, 21.489], [7.316, 9.987, 17.675], [0.994, 2.943, 19.816], [9.004, 4.661, 23.07], [0.736, 8.063, 17.728], [7.856, 9.914, 23.499], [4.796, 1.283, 19.329], [4.349, 10.386, 11.197], [7.524, 4.66, 21.691], [6.068, 4.148, 17.784], [6.412, 6.411, 21.977], [2.599, 9.915, 23.494], [7.858, 6.414, 23.499], [1.163, 2.916, 21.957], [8.545, 8.535, 18.123], [4.942, 8.335, 19.298], [7.126, 10.238, 15.706], [3.668, 2.915, 19.797], [6.416, 9.912, 21.973], [0.601, 9.849, 19.767], [3.638, 10.103, 19.35], [5.042, 2.91, 23.45], [4.997, 4.66, 21.491], [1.162, 6.417, 21.959], [2.278, 8.167, 21.675], [0.78, 4.679, 17.831], [7.527, 8.162, 21.686], [9.002, 8.163, 23.069], [4.962, 4.542, 19.395], [3.283, 5.014, 18.436], [4.998, 8.156, 21.491], [7.857, 2.91, 23.503], [9.004, 1.164, 23.068], [5.043, 6.408, 23.45], [2.099, 9.606, 18.117], [-0.253, 4.665, 21.478], [5.372, 2.676, 16.15], [5.742, 8.598, 17.466], [8.804, 6.332, 19.498], [-0.2, 2.916, 23.435], [2.297, 3.138, 18.23], [6.253, 2.847, 19.887], [3.745, 4.664, 23.072], [5.042, 9.912, 23.44], [1.931, 6.362, 17.714], [0.907, 6.403, 19.774], [2.281, 1.164, 21.673], [8.745, 0.888, 18.211], [3.746, 8.163, 23.072], [1.862, 3.313, 16.104], [5.76, 6.451, 19.644], [-0.195, 1.272, 19.374], [2.277, 4.669, 21.675], [-0.202, 6.414, 23.436], [9.975, 7.937, 19.367], [-0.248, 1.17, 21.477], [3.747, 1.163, 23.07], [1.244, 1.143, 17.908], [3.794, 1.948, 17.523], [7.529, 1.163, 21.683], [7.659, 2.809, 18.193], [2.6, 2.915, 23.486], [2.6, 6.417, 23.491], [8.004, 1.354, 14.415], [0.272, 1.21, 12.504], [7.287, 6.217, 17.358], [2.059, 1.199, 15.554], [4.897, 9.694, 15.484], [6.124, 1.265, 17.781], [2.186, 5.056, 11.978], [2.206, 5.882, 15.773], [10.312, 1.713, 14.56], [9.094, 5.552, 11.232], [4.267, 4.285, 15.966], [7.596, 2.551, 16.173], [10.094, 3.9, 15.57], [4.848, 9.099, 13.519], [4.215, 4.483, 11.492], [4.608, 2.322, 12.766], [6.241, 9.946, 19.752], [6.653, 1.296, 12.59]]}, "run_times": ["melt and quench of 2 cells with the learned potential PET-MAD, 64 runs (162 atoms): 2,284 to 5,014 s each on 4 vCPUs (AMD EPYC, Intel Xeon).", "r²SCAN relaxation, 128 runs (162 atoms): 101 to 951 s each on 16 vCPUs (AMD EPYC, Intel Xeon).", "HSE06 single point, 4 runs (162 atoms): 421 to 576 s each on 16 vCPUs (AMD EPYC)."]}